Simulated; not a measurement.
{"formula": "Ba1.5Sr0.5CuO3", "space_group": "Immm", "property": "random alloy", "of": {"alloy": "(Ba1-xSrx)2CuO3", "x": 0.25}, "method": {"name": "r²SCAN on a special quasirandom cell of 60 atoms, at 0 K and without the entropy of mixing; the gap is HSE06's without spin–orbit coupling, from that cell's highest filled level to its lowest empty one", "program": "The DFT code, and icet 4.0 for the arrangement", "known_error": "In our tests on nine magnetic oxides of copper, HSE06's gap was always wider than the measured one, by 1.4 eV on average."}, "notes": ["The gap is that of one small arrangement, whose outermost levels may lie on a few atoms, so it can differ in a larger cell.", "Without a U, r²SCAN's gap in a compound with moments on an open d shell can be several times too narrow, or missing.", "r²SCAN can choose the wrong magnetic order for an end member, or give one to a crystal that really has none.", "The distances are means over each shared site's 7 nearest atoms.", "The formation energy is relative to bcc Ba, fcc Sr (ferromagnetic in r²SCAN, unlike the real metal; the moments lower it by about 8 meV per atom), fcc Cu and O₂ molecules.", "Our list of phases has no other structure of this formula, so none was compared."], "values": {"band_gap_eV": 2.63, "mixing_energy_meV_per_atom": 12.3, "interaction_parameter_eV_per_shared_site": 0.196, "formation_energy_eV_per_atom": -2.209, "net_spin_moment_μB_per_atom": 0.0, "mean_sizes_of_spin_moments_in_atomic_spheres_μB": {"Cu": 0.42}, "density_g_per_cm3": 6.1, "volume_Å3_per_atom": 16.4, "volume_above_vegards_law_percent": 0.2, "mean_nearest_neighbour_distances_Å": {"Ba–O": 2.74, "Sr–O": 2.65}}, "structure": {"cell": {"a": 3.735, "b": 4.059, "c": 12.977}, "sites": [[{"Ba": 0.75, "Sr": 0.25}, "4i", 0, 0, 0.3541], ["Cu", "2a", 0, 0, 0], ["O", "2d", 0.5, 0, 0.5], ["O", "4i", 0, 0, 0.1488]], "relaxed_in": "r²SCAN", "starting_structure": "one between the relaxed Ba2CuO3 and Sr2CuO3, both begun in the structure of Ba2CuO3, which is a calculated one from the Materials Project"}, "ground_state": {"method": "r²SCAN", "program": "dft", "energy_above_hull_meV_per_atom": 12}, "notes_on_the_results": {"notes": ["The cell's spins were started in the antiferromagnetic order that was found for Ba2CuO3. No other start was tried, so a lower state may exist, and a real alloy's spins may be disordered. The mixing energy is taken from each end member's own lowest state, which for Sr2CuO3 is antiferromagnetic.", "The structure is the supercell's average, in Ba2CuO3's symmetry, and the atoms lie up to 0.17 Å from its sites. A learned potential took the relaxation's first steps, and DFT finished it."]}, "run_times": {"this_property": ["r²SCAN single point, 18 runs: from 6 s (6 atoms, 432 k-points, light settings) to 41 s (12 atoms, 144 k-points, spin-polarised, light settings) on 4 vCPUs, summing to 4.2 min.", "r²SCAN single point, 10 runs (spin-polarised): from 6 s (12 atoms, 144 k-points, light settings) to 3.7 min (60 atoms, 48 k-points) on 16 vCPUs, summing to 5.6 min.", "r²SCAN relaxation, 4 runs (6 atoms): from 10 s (392 k-points, 5 steps) to 19 s (392 k-points, 4 steps) on 4 vCPUs, summing to 57 s.", "r²SCAN relaxation, 5 runs (spin-polarised): from 7 s (12 atoms, 90 k-points, 6 steps) to 3.0 min (60 atoms, 24 k-points, 4 steps) on 16 vCPUs, summing to 3.9 min.", "r²SCAN relaxation (12 atoms, 90 k-points, spin-polarised, 7 steps): 3.6 min on 16 vCPUs (Intel Xeon).", "r²SCAN single point, 2 runs (12 atoms, 200 k-points, spin-polarised): 56 to 86 s each on 16 vCPUs (Intel Xeon).", "r²SCAN single point with band energies, 7 runs (spin-polarised): from 9 s (12 atoms, 200 k-points, bands at 41 k-points) to 8.0 min (60 atoms, 48 k-points, bands at 84 k-points) on 16 vCPUs, summing to 17 min.", "The learned potential PET-MAD, first guess at the structure, which DFT may not use (6 atoms): 14 s on 4 vCPUs (Intel Xeon).", "The learned potential PET-OMat, relaxations of the shaken end members, with the choice of their supercell (60 atoms): 23 s on 4 vCPUs (Intel Xeon).", "icet and the learned potential PET-OMat, search for a special quasirandom structure, and its relaxation to start DFT from (60 atoms): 27 s on 4 vCPUs (Intel Xeon).", "HSE06 single point with band energies (60 atoms, 6 k-points, bands at 3 k-points, spin-polarised): 4.3 min on 32 vCPUs (AMD EPYC).", "Together these used 11 vCPU-hours.", "Its runs, timed or not, include those on its pure end members."]}}